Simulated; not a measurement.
{"property": "capture of carriers at a defect's level", "host": "wurtzite AlN", "formula": "AlN", "space_group": "P6_3mc", "defect": "Mo on a site of Al", "symbol": "Mo_Al", "level": "(+2/+1)", "series": ["Capture at the levels of Mo_Al in wurtzite AlN", "Capture at the (+2/+1) level of Mo_Al in wurtzite AlN, alone and with a neighbouring defect", "Capture at the (+2/+1) level of defects on a site of Al in wurtzite AlN", "Capture at the (+2/+1) level of Mo on a cation's site, in several hosts"], "method": "Every value is calculated by DFT, and not measured, in our plane-wave PAW DFT code. Each is under its method's name: the screened hybrid HSE06; DD-r²SCAN, which is r²SCAN with a share of 1/ε∞ = 0.236 of unscreened exact exchange; the middle-range hybrid HISS; or plain r²SCAN, whose gap is too narrow. The cell has 160 sites, on r²SCAN's lattice, with one mean-value k-point and smooth cutoffs centred on 480 eV (HSE06 and HISS) and 510 eV (DD-r²SCAN and r²SCAN). Each charge's start came from a search of many sites, shapes and spins in r²SCAN and HSE06. HSE06 relaxed those starts. To find two states that a downhill path joins, one charge's structure is then given the other charge and relaxed. Each method relaxed both states at those spins, and followed each along the line through the minima, with closed shells kept unpolarised. Lower electronic states were searched for at both minima's structures, and not at the other points. The points take a looser SCF tolerance than the default, which moved a test's energy by under 0.2 meV. Where the carrier leaves its orbital on the defect, the difference of the two curves is extended as a straight line. Levels have Kumagai and Oba's correction (Phys. Rev. B 89, 195205), and count from that method's own band edges. The ions beyond the cell are added, as a second vibration that a point charge displaces, to the relaxation energies, Huang–Rhys factors, light, barriers and cross-sections. Cross-sections follow Alkauskas, Yan and Van de Walle (Phys. Rev. B 90, 075202), on each method's anharmonic curves. All take HSE06's electron–phonon coupling with the bands within 26 meV of the edge, uncorrected for the cell's charge, and a point charge's Sommerfeld factor at HSE06's harmonic mean mass. That analysis is by our own code. There is no spin–orbit coupling, dispersion term, vibrational entropy or narrowing of the gap by vibrations.", "lab_check": {"result": "This kind missed most of the marks that were set before it was compared with measurements. Only its levels passed. The figures are HSE06's, mostly for Si, Ge and GaN, and no gate oxide or silicon nitride was checked.", "levels": "Passed in HSE06 and DD-r²SCAN, and missed in the other two. 55 of 57 were found, and missed by 0.13 eV on average (10% of the gap), and by up to 0.67. DD-r²SCAN's missed by 0.13, HISS's by 0.18 and r²SCAN's by 0.28. Differences within a host missed by 0.14 eV, which is 90% of their mean size, though those over 0.2 eV had the right sign in 93% of pairs. The only three in oxides (Ga₂O₃ and ZnO) were all about 0.4 eV too shallow (34 to 71% of their depth). HSE06's gaps of GaN and AlN are 8% too narrow, and the other hybrids' 5 to 16% too wide. Oxides' gaps may be further off.", "relaxation_energies": "Missed. 20 were too large by 0.17 eV on average (53% of the measured mean), as an offset and not a factor, and the other hybrids' were larger still. In GaN about 0.07 eV of that comes from how the measured ones are defined. Changes within a host were good to 28%, and those over 0.1 eV had the right sign in 96% of pairs. Ten phonon energies were 37% too low, largely as they leave out the ions beyond the cell.", "light": "Missed. All 16 energies were too low, by 0.45 eV on average (17%; DD-r²SCAN's missed by 12% and HISS's by 11%) and by up to 1.3 in ZnO, though changes over 0.2 eV within a host all had the right sign. Ten widths in GaN were within 11% on average, but their order was unreliable.", "cross_sections": "Missed badly. 30 of 44 got a value. The 16 that release under three times their relaxation energy were off by a median factor of 10, and by up to 10⁵. The other 14 were off by a median factor of about 6,000, and by up to 10¹⁰ or more, nearly all too low, as were all 7 at attractive centres.", "barriers": "Missed. The cross-sections' own had a value for only 11, which missed by 0.02 eV on average, or as much as their size. Of the 16 classical barriers on the curves, 8 were under 0.1 eV, and the rest were 0.12 to 2.3 eV. So a high barrier or a small cross-section here doesn't show that the real capture is slow."}, "known_error": "A random sample, of 69 levels of 25 defects, was repeated in HSE06 in a cell about twice as large, at one k-point. In gaps over 2 eV the levels moved by 0.3% of the gap on average, the relaxation energies by 1.5% of their mean and the barriers by 5% of theirs. In narrower gaps those were 1.3%, 7% and 27%, the last mostly in a few cases. Cross-sections typically moved under twofold, but at worst by over 10⁵ (in Ge). By the later, fuller set of those repeats, about one in nine distances between the minima, and one in seven Huang–Rhys factors, moved by 10% or more. Searching 26 crossings in all coordinates changed their barriers by about 20% of their mean, and lowered 5 by over 0.1 eV. In a small cell, VASP's HSE06 repeated 172 sums of the two relaxation energies to 0.3% of their mean in the wider gaps, and to 0.5% in the narrower. In one more it ended in another electronic state, and was 55% higher. A barrier that rests on an extended curve is rough. Searching 47 defects again, with three times the random moves, found a state that was over 0.1 eV lower at 5 of their 154 stable charges (3%), all in oxides.", "definitions": "Q is the mass-weighted distance along the straight line from the higher charge's minimum (x = 0) to the lower's (x = 1). A charge's relaxation energy is its energy at the other's structure above its own minimum. Its phonon energy is from the cell's curvature along Q about that minimum, and its Huang–Rhys factor counts the phonons in its relaxation. A barrier on the curves is the least classical energy at which the two states meet, with the carrier at its band's edge. Tunnelling or a crossing off the line can make a real activation energy far lower, and a repulsive centre's field adds to it. Marcus's is (released − λ)²/4λ, for the mean relaxation energy λ, where the two are within twofold. A capture is inverted if it releases more than the final charge's relaxation energy. Light's energies are vertical ones, between the level and that band's edge. They're given where they lie in the gap and both charges keep the carrier on the defect, and don't show that it glows. A width is at half height, for a Gaussian. It takes one vibration along the line for all those in the cell, and so is narrower than they would give wherever soft and stiff ones both take part. A cross-section is for direct capture by many phonons alone, into one final structure, and is the coefficient over √(3kT/m), with the density-of-states mass. It leaves out capture through excited or hydrogen-like states, other vibrations, Auger capture and light, so a real one can be far larger. The carrier is taken to be in its band, though many oxides trap holes by themselves. A host's atom between the sites, with an empty site beside it, has sometimes just swung aside by about 1 Å, with its bonds whole. A small v is a vacancy.", "band_gap_eV": {"HSE06": 5.59, "DD-r²SCAN": 6.65, "HISS": 6.62, "r²SCAN": 4.91}, "level_above_valence_band_eV": {"HSE06": 1.64, "DD-r²SCAN": 1.95, "HISS": 1.86, "r²SCAN": 1.17}, "distance_between_the_minima_u½Å": {"HSE06": 1.13, "DD-r²SCAN": 1.05, "HISS": 1.14, "r²SCAN": 1.01}, "longest_move_of_an_atom_Å": {"HSE06": 0.09, "DD-r²SCAN": 0.09, "HISS": 0.09, "r²SCAN": 0.08}, "part_of_each_relaxation_energy_from_ions_beyond_the_cell_eV": 0.2, "states": [{"charge": 2, "net_spin_μB": 1, "structure_in_HSE06": "One Mo lies on a 4-fold site of Al, with 4 N at 1.88 to 1.95 Å.", "relaxation_energy_eV": {"HSE06": 0.77, "DD-r²SCAN": 0.8, "HISS": 0.85, "r²SCAN": 0.71}, "phonon_energy_meV": {"HSE06": 63, "DD-r²SCAN": 69, "HISS": 67, "r²SCAN": 66}, "Huang_Rhys_factor": {"HSE06": 11.0, "DD-r²SCAN": 10.0, "HISS": 11.0, "r²SCAN": 9.5}}, {"charge": 1, "net_spin_μB": 2, "structure_in_HSE06": "One Mo lies on a 4-fold site of Al, with 4 N at 1.96 to 2.06 Å.", "relaxation_energy_eV": {"HSE06": 0.78, "DD-r²SCAN": 0.81, "HISS": 0.86, "r²SCAN": 0.72}, "phonon_energy_meV": {"HSE06": 61, "DD-r²SCAN": 67, "HISS": 64, "r²SCAN": 65}, "Huang_Rhys_factor": {"HSE06": 11.0, "DD-r²SCAN": 11.0, "HISS": 12.0, "r²SCAN": 9.9}}], "electron_capture": {"reaction": "Mo_Al(+2) + e⁻ → Mo_Al(+1)", "centre": "attractive", "energy_released_eV": {"HSE06": 3.96, "DD-r²SCAN": 4.7, "HISS": 4.76, "r²SCAN": 3.73}, "barrier_on_the_curves_eV": {"HSE06": "over 2.5", "DD-r²SCAN": "over 2.5", "HISS": "over 2.5", "r²SCAN": "over 2.5"}, "Marcus's_barrier_eV": {"HSE06": "over 2.5", "DD-r²SCAN": "over 2.5", "HISS": "over 2.5", "r²SCAN": "over 2.5"}, "emitted_light_eV": {"HSE06": 3.18, "DD-r²SCAN": 3.89, "HISS": 3.9, "r²SCAN": 3.01}, "its_width_at_0_K_eV": {"HSE06": 0.57, "DD-r²SCAN": 0.6, "HISS": 0.61, "r²SCAN": 0.56}, "absorbed_light_that_frees_the_carrier_eV": {"HSE06": 4.73, "DD-r²SCAN": 5.5, "HISS": 5.61, "r²SCAN": 4.44}, "doubts_on_the_cross_section": "In HSE06 the capture releases over three times its relaxation energy, where one vibration gives far too little, and other routes usually take over. The coupling is that of one of several orbitals of nearly the same energy, so the carrier's own may differ. An attractive centre often captures much faster through its hydrogen-like states.", "direct_multiphonon_cross_section_at_300_K_cm²": {"HSE06": "under 1e-24", "DD-r²SCAN": "under 1e-24", "HISS": "under 1e-24", "r²SCAN": "under 1e-24"}, "in_HSE06": {"coupling_eV_per_u½Å": 0.0063, "coupling_taken_at": "Mo_Al(+1)", "Sommerfeld_factor_at_300_K": 22.0}}, "hole_capture": {"reaction": "Mo_Al(+1) + h⁺ → Mo_Al(+2)", "centre": "repulsive", "energy_released_eV": {"HSE06": 1.64, "DD-r²SCAN": 1.95, "HISS": 1.86, "r²SCAN": 1.17}, "barrier_rests_on_an_extended_curve_in": "HSE06, DD-r²SCAN, HISS and r²SCAN", "barrier_on_the_curves_eV": {"r²SCAN": 0.08}, "Marcus's_barrier_eV": {"HSE06": 0.24, "DD-r²SCAN": 0.41, "HISS": 0.3, "r²SCAN": 0.07}, "emitted_light_eV": {"HSE06": 0.87, "DD-r²SCAN": 1.15, "HISS": 1.01, "r²SCAN": 0.47}, "its_width_at_0_K_eV": {"HSE06": 0.55, "DD-r²SCAN": 0.58, "HISS": 0.58}, "absorbed_light_that_frees_the_carrier_eV": {"HSE06": 2.41, "DD-r²SCAN": 2.76, "HISS": 2.72, "r²SCAN": 1.9}, "doubts_on_the_cross_section": "The coupling along the line is very weak, as it is where symmetry forbids it, so other vibrations, or a band just past the edge, may carry the capture.", "direct_multiphonon_cross_section_at_300_K_cm²": {"HSE06": 5.3e-23, "DD-r²SCAN": 4.5e-24, "HISS": 2e-23, "r²SCAN": 8.1e-22}, "its_range_among_the_hybrids_in_decades": 1.1, "in_HSE06": {"coupling_eV_per_u½Å": 0.001, "coupling_taken_at": "Mo_Al(+2)", "Sommerfeld_factor_at_300_K": 0.0011, "coefficient_at_300_K_cm³_per_s": 4.9e-16, "cross_section_cm²": {"150 K": 4.7e-24, "450 K": 2.3e-22}, "its_activation_energy_near_300_K_eV": 0.09}}, "agreement_between_methods": {"the_level_lies": {"in the gap's lower half": "HSE06, DD-r²SCAN, HISS and r²SCAN"}, "the_lower_barrier_on_the_curves_is": {"the hole's": "HSE06, DD-r²SCAN, HISS and r²SCAN"}, "the_electron's_capture_is": {"inverted": "HSE06, DD-r²SCAN, HISS and r²SCAN"}, "the_hole's_capture_is": {"inverted": "HSE06, DD-r²SCAN, HISS and r²SCAN"}, "range_of_λ_among_the_hybrids_as_percent_of_its_mean": 10}, "atoms_in_HSE06": {"orbital_that_takes_the_carrier": "By Löwdin's projections at x = 0.5 and one k-point, which can make like atoms differ, it has 67% on Mo1 (mostly d), 7% on N1 (mostly p), 5% on N4 (mostly p) and 5% on N2 (mostly p), and 1% on the half of the atoms that is furthest from the defect.", "bonds_and_near_distances_that_change_most_Å_from_+2_to_+1": ["N4–Mo1 1.949 → 2.057", "N5–Mo1 2.906 → 2.808", "N1–Mo1 1.884 → 1.963", "Al1–N1 2.001 → 1.922", "N2–Mo1 1.898 → 1.965", "N2–Al2 1.970 → 1.905"], "columns": "atom | place at x = 0, in Å from the defect's middle | move to x = 1, in Å | moments at x = 0 and 1, in μB | Bader charges likewise", "nearest_atoms": ["Mo1 | 0.00 0.00 0.00 | 0.03 -0.01 -0.06 | 0.73 1.50 | 2.15 1.88", "N1 | -1.56 -0.95 -0.47 | -0.06 -0.01 -0.04 | 0.02 0.06 | -2.01 -2.14", "N2 | 0.07 1.83 -0.49 | -0.03 0.07 -0.02 | 0.03 0.06 | -2.03 -2.14", "N3 | 1.62 -0.91 -0.51 | 0.07 -0.06 0.01 | 0.05 0.06 | -2.05 -2.14", "N4 | 0.03 -0.01 1.95 | 0.01 0.00 0.05 | 0.05 0.07 | -2.06 -2.19", "N5 | 0.03 -0.01 -2.91 | 0.00 0.00 0.04 | 0.00 0.00 | -2.46 -2.45", "Al1 | -1.55 -0.93 -2.47 | -0.01 -0.01 0.04 | 0.00 0.02 | 2.48 2.48", "Al2 | -1.57 2.74 0.12 | 0.01 0.00 0.01 | 0.00 0.01 | 2.48 2.48"]}, "curves_in_HSE06": {"columns": "x | Q in u½Å | the cell's energy in eV above its own minimum, of Mo_Al(+2) | of Mo_Al(+1). Brackets mark a point that the curve leaves out, as one charge's electrons are changing their state there or before it, and a dash one that wasn't obtained.", "points": ["-1.98 | -2.23 | 2.611 | 5.325", "-1.47 | -1.66 | 1.411 | 3.640", "-0.98 | -1.11 | 0.610 | 2.316", "-0.49 | -0.55 | 0.147 | 1.292", "0.00 | 0.00 | 0.000 | 0.578", "0.25 | 0.28 | 0.037 | 0.323", "0.50 | 0.57 | 0.146 | 0.143", "0.75 | 0.85 | 0.324 | 0.035", "1.00 | 1.13 | 0.568 | 0.000", "1.50 | 1.69 | (1.165) | 0.137", "2.04 | 2.30 | – | 0.595", "2.60 | 2.94 | – | 1.395", "3.19 | 3.61 | – | 2.595"]}, "host_crystal": {"primitive_cell_Å": ["3.1071 0.0000 0.0000", "-1.5536 2.6908 0.0000", "0.0000 0.0000 4.9789"], "supercell_matrix": [[-4, 0, 0], [1, -2, 2], [2, 5, 0]], "nearest_image_Å": 12.4, "means_over_directions_in_r²SCAN": {"optical_permittivity": 4.24, "static_permittivity": 8.23, "mean_longitudinal_optical_phonon_meV": 113}, "masses_of_one_band_and_valley_in_HSE06": {"electron": {"density_of_states": 0.3, "harmonic_mean": 0.3}, "hole": {"density_of_states": 1.6, "harmonic_mean": 0.64}}}, "run_times": ["HSE06 relaxation and search for lower electronic states in our DFT code, 3 runs (160 atoms): 18 to 61 s each on one H100.", "HSE06 in our DFT code: both charges' relaxations, the points of both curves, and the searches for lower electronic states (160 atoms): 158 s on one H100.", "HSE06 relaxation of the perfect supercell, and band edges in the primitive cell, in our DFT code (160 atoms): 16 s on one H200.", "HSE06 electron–phonon couplings with the band edges in our DFT code (160 atoms): 110 s on one H100.", "DD-r²SCAN in our DFT code: both charges' relaxations, the points of both curves, and the searches for lower electronic states (160 atoms): 196 s on one H100.", "DD-r²SCAN relaxation of the perfect supercell, and band edges in the primitive cell, in our DFT code (160 atoms): 17 s on one H200.", "HISS in our DFT code: both charges' relaxations, the points of both curves, and the searches for lower electronic states (160 atoms): 219 s on one H100.", "HISS relaxation of the perfect supercell, and band edges in the primitive cell, in our DFT code (160 atoms): 34 s on one H200.", "r²SCAN in our DFT code: both charges' relaxations, the points of both curves, and the searches for lower electronic states (160 atoms): 650 s on 32 vCPUs (AMD EPYC 9755).", "r²SCAN relaxation of the perfect supercell, and band edges in the primitive cell, in our DFT code (160 atoms): 12 s on one H200."]}